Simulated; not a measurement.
{"formula": "Sn5Sb4Te", "space_group": "Immm", "property": "Bader charges", "method": {"name": "r²SCAN+rVV10, with Bader's analysis of the density", "program": "our DFT code", "known_error": "In our tests on over 100 crystals, our DFT code's and VASP's mean charges of an element differed by 0.01 e in the median, and by about 0.3 e at most, in perchlorates, where our DFT code's match a calculation with all the electrons."}, "notes": ["Sites are numbered by element in the order of the structure's list, and are given only where an element's atoms differ by 0.05 e or more.", "A Bader charge is not an oxidation state: in a salt it's usually smaller, and in an alloy it also counts how the atoms share the space.", "Our own script averages the atoms' charges, and gives any maximum of the density on a bond between two like atoms of a non-metal or metalloid to those atoms.", "Electrons between the atoms, as in an electride, count as an atom's unless the density has a maximum there.", "The values leave out spin–orbit coupling."], "structure": {"cell": {"a": 4.31, "b": 6.112, "c": 21.938}, "sites": [["Sn", "2a", 0, 0, 0], ["Sn", "4i", 0, 0, 0.1979], ["Sn", "4i", 0, 0, 0.3948], ["Sb", "4j", 0.5, 0, 0.0986], ["Sb", "4j", 0.5, 0, 0.2978], ["Te", "2d", 0.5, 0, 0.5]], "relaxed_in": "r²SCAN+rVV10", "starting_structure": "a calculated one from the Alexandria database"}, "values": {"mean_charges_e": {"Sn": 0.42, "Sb": -0.38, "Te": -0.58}, "charges_of_unlike_sites_e": {"Sn1": 0.47, "Sn2": 0.37, "Sn3": 0.46}, "mean_basin_volumes_Å3": {"Sn": 25.4, "Sb": 31.8, "Te": 34.5}}, "ground_state": {"method": "r²SCAN+rVV10", "program": "our DFT code", "energy_above_hull_meV_per_atom": 18, "magnetic_order": "none"}, "run_times": {"this_property": ["Our DFT code, r²SCAN+rVV10 single point with Bader charges (10 atoms, 336 k-points): 16 s on 16 vCPUs (AMD EPYC)."]}}